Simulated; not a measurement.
{"formula": "NiCu7", "space_group": "Fm-3m", "property": "phonon spectrum", "method": {"name": "harmonic phonons by finite displacements in r²SCAN", "program": "The DFT code for the forces and phonopy 4.13 for the interpolation, with our own scripts for the force constants and sums", "known_error": "In our tests on crystals that r²SCAN makes metals without moments, the entropy at 298 K was typically 2% from the measured one and at worst 13% too low (13 crystals), the highest optical frequency at Γ, without any longitudinal shift, typically 4% and at worst 14% (14), and the zone's boundary wasn't tested."}, "notes": ["The force constants are from frozen waves at 6 distinct wavevectors, on a superlattice that is at least 14 Å across.", "The electrons are smeared by 0.15 eV, which weakens any anomaly that comes from the Fermi surface.", "The sums over the modes are given whether or not the crystal survives to each temperature, and leave out anharmonicity, thermal expansion and the electrons' part.", "The k-points can move a metal's low modes far: in our tests a denser mesh raised one by half in one metal, and made a large imaginary one real in another.", "An instability that the Fermi surface causes between the calculated wavevectors could be missed, as could a weak one to a uniform strain.", "The Debye temperature is that of a Debye spectrum with the same mean frequency, and can lie far from the usual one, which rests on the sound waves.", "The dispersion's lines are in the reciprocal axes of the conventional cell, and run from Γ up to the wave that doubles the primitive cell. A point with * is interpolated, which is least sure for the lowest branches, and can make a real mode imaginary."], "structure": {"cell": {"a": 7.119}, "sites": [["Ni", "4a", 0, 0, 0], ["Cu", "4b", 0.5, 0.5, 0.5], ["Cu", "24d", 0, 0.25, 0.25]], "relaxed_in": "r²SCAN", "starting_structure": "a calculated one from the Alexandria database"}, "values": {"has_imaginary_modes": false, "highest_frequency_cm-1": 268, "optical_frequencies_at_gamma_cm-1": [121, 121, 121, 124, 124, 128, 128, 128, 180, 180, 180, 190, 190, 190, 263, 263, 263, 268, 268, 268, 268], "frequencies_at_zone_boundary_cm-1": {"L": [87, 87, 87, 87, 149, 157, 157, 158, 164, 164, 181, 182, 182, 183, 183, 194, 198, 202, 247, 248, 248, 248, 248, 248], "X": [124, 125, 127, 127, 132, 132, 133, 133, 181, 182, 183, 183, 185, 193, 196, 199, 224, 224, 227, 227, 232, 233, 234, 234]}, "dispersion_cm-1": {"(ζ, 0, 0)": {"ζ = 0": [0, 0, 0, 121, 121, 121, 124, 124, 128, 128, 128, 180, 180, 180, 190, 190, 190, 263, 263, 263, 268, 268, 268, 268], "ζ = 1/4*": [38, 38, 56, 122, 125, 125, 125, 132, 132, 132, 136, 179, 179, 181, 190, 191, 191, 259, 260, 260, 265, 265, 265, 265], "ζ = 1/2": [73, 73, 108, 123, 125, 127, 127, 149, 149, 152, 156, 171, 171, 182, 191, 200, 200, 247, 252, 252, 255, 255, 255, 256], "ζ = 3/4*": [105, 105, 124, 125, 127, 127, 154, 154, 155, 172, 172, 174, 176, 181, 192, 212, 212, 226, 239, 239, 242, 242, 242, 242], "ζ = 1": [124, 125, 127, 127, 132, 132, 133, 133, 181, 182, 183, 183, 185, 193, 196, 199, 224, 224, 227, 227, 232, 233, 234, 234]}, "(ζ, ζ, 0)": {"ζ = 0": [0, 0, 0, 121, 121, 121, 124, 124, 128, 128, 128, 180, 180, 180, 190, 190, 190, 263, 263, 263, 268, 268, 268, 268], "ζ = 1/4*": [32, 54, 88, 124, 124, 125, 125, 133, 135, 144, 148, 177, 181, 181, 186, 190, 197, 257, 257, 257, 259, 260, 264, 264], "ζ = 1/2": [63, 105, 126, 127, 128, 128, 150, 154, 161, 165, 168, 172, 181, 184, 187, 191, 215, 236, 236, 241, 244, 244, 251, 251], "ζ = 3/4*": [94, 130, 131, 131, 132, 141, 145, 149, 151, 171, 174, 184, 192, 208, 208, 210, 213, 216, 217, 232, 235, 235, 235, 237], "ζ = 1": [124, 125, 127, 127, 132, 132, 133, 133, 181, 182, 183, 183, 185, 193, 196, 199, 224, 224, 227, 227, 232, 233, 234, 234]}, "(ζ, ζ, ζ)": {"ζ = 0": [0, 0, 0, 121, 121, 121, 124, 124, 128, 128, 128, 180, 180, 180, 190, 190, 190, 263, 263, 263, 268, 268, 268, 268], "ζ = 1/8*": [25, 25, 57, 121, 121, 124, 130, 130, 131, 131, 135, 178, 181, 181, 189, 189, 192, 260, 260, 260, 264, 266, 266, 266], "ζ = 1/4*": [48, 48, 111, 114, 114, 132, 138, 138, 146, 146, 151, 174, 180, 180, 190, 190, 197, 251, 254, 255, 255, 261, 261, 261], "ζ = 3/8*": [69, 69, 102, 102, 141, 148, 148, 159, 166, 166, 166, 170, 172, 172, 190, 190, 199, 230, 248, 249, 249, 253, 253, 254], "ζ = 1/2": [87, 87, 87, 87, 149, 157, 157, 158, 164, 164, 181, 182, 182, 183, 183, 194, 198, 202, 247, 248, 248, 248, 248, 248]}}, "density_of_states": {"bin_width_cm-1": 20, "percent_of_modes": [0, 0, 1, 2, 3, 6, 11, 14, 15, 11, 9, 10, 16, 1]}, "mean_frequency_cm-1": 179, "mean_frequency_by_element_cm-1": {"Ni": 191, "Cu": 178}, "debye_temperature_of_the_mean_frequency_K": 344, "widest_gap_cm-1": 0, "zero_point_energy_meV_per_atom": 33.4, "vibrational_free_energy_meV_per_atom": {"50 K": 33, "100 K": 30, "200 K": 14, "298 K": -12, "600 K": -137, "1000 K": -362}, "vibrational_entropy_J_per_K_mol_atoms": {"50 K": 1.9, "100 K": 8.7, "200 K": 21.6, "298 K": 30.6, "600 K": 47.4, "1000 K": 60.0}, "isochoric_heat_capacity_J_per_K_mol_atoms": {"50 K": 5.1, "100 K": 14.8, "200 K": 21.6, "298 K": 23.3, "600 K": 24.5, "1000 K": 24.8}, "isochoric_specific_heat_at_298_K_J_per_g_K": 0.371, "mean_on_site_force_constant_N_per_m": {"Ni": 134, "Cu": 128}, "rms_displacement_along_one_axis_at_298_K_Å": {"Ni": 0.074, "Cu": 0.076}, "rms_displacement_along_one_axis_at_0_K_Å": {"Ni": 0.041, "Cu": 0.041}}, "ground_state": {"method": "r²SCAN", "program": "dft", "energy_above_hull_meV_per_atom": 6, "magnetic_order": "none"}, "notes_on_the_results": {"notes": ["The zone's boundary is listed only where a wave doubles the cell. The softest mode there has 100% of its kinetic energy on Cu, and moves the atoms mostly across the wavevector. Cu moves furthest.", "The spectrum has no gap wider than 6 cm⁻¹."]}, "run_times": {"this_property": ["r²SCAN single point (8 atoms, 1,024 k-points): 10 s on 4 vCPUs (AMD EPYC).", "r²SCAN single point, 19 runs: from 31 s (8 atoms, 1,024 k-points) to 6.5 min (32 atoms, 256 k-points) on 16 vCPUs (AMD EPYC), summing to 57 min.", "phonopy, phonon spectrum and thermal properties from given force constants (8 atoms): 2 s on 4 vCPUs (Intel Xeon).", "phonopy, phonon density of states from given force constants (8 atoms): 2 s on 4 vCPUs (Intel Xeon).", "phonopy, phonon dispersion from given force constants (8 atoms): 1 s on 4 vCPUs (Intel Xeon).", "Together these used 15 vCPU-hours."]}}